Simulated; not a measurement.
{"material": "R3m NiS(11-20) on P6₃/mmc Ta₂GaC(0001)", "family": "joints between two conductors", "design": {"substrate": "Ta2GaC", "film": "NiS", "fit": 1}, "method": "One abrupt interface between two stoichiometric slabs in vacuum, at 0 K, with the film strained to the substrate. Indices are on the axes of each space group's standard setting. Each crystal was relaxed beforehand in r²SCAN+rVV10 in VASP. The learned potential PET-MAD ranked its faces and endings, and with D3 chose the arrangement, and but for magnetic metals and some other magnets set the film's thinning and inner displacements and each slab's far face, which DFT holds as they are. r²SCAN+rVV10 in our DFT code (PAW, 480 eV, dipole correction) relaxed up to 6 Å on each side of the interface, and the same atoms of each slab alone, for up to three pairs of endings. The values are those of the pair whose joined cell has the lowest energy in that DFT, once their unlike far faces are allowed for. The joined cells have the same atoms, and what one far face costs more than another is taken from single points of the same method, on slabs as wide as one repeat of the ending, which have those far faces, as the potential relaxed them, under the same top.", "check_against_measurements": {"summary": "The works were compared with published values for 30 pairs. The 6 pairs of solid elements, whose values rest on estimated surface energies, were 0.27 J/m² off (root mean square), but the 24 of a metal on a carbide, nitride or boride, mostly measured as liquid drops and then raised by 28% (the median by which the solid metals' calculated surface energies exceed their liquids' measured surface tensions), were 1.3 J/m² too high on average, and their differences hardly beat predicting none (1.15 against 1.26 J/m²). The work functions of 41 faces, nearly all of elements, were 0.31 eV off, and 0.11 eV too low on average. Works between other compounds, and the distance, are unchecked. About a fifth of the library was added after this comparison: most of its magnets, ordered alloys and semimetals, every crystal of over 24 atoms, and those with Pr, Nd or a noble gas.", "properties": {"work of separation": {"bar": "missed, with an error in a change of 1.18 J/m², against a bar of 0.45 and 1.44 for predicting no change", "least_change_taken_as_resolved": "1.45 J/m²"}, "contact potential": {"bar": "missed, with an error in a change of 0.41 eV, against a bar of 0.30 and 0.82 for predicting no change", "least_change_taken_as_resolved": "0.45 eV"}}}, "warnings": ["Nothing tests how far the two crystals would react in time, or whether this interface could be grown. Other faces, endings or oxygen contents can give very different values."], "caution": "Some of these results are doubtful; see the notes after them.", "substrate": {"formula": "Ta2GaC", "space_group": "P6_3/mmc", "lattice_lengths_A": [3.097, 3.097, 13.534], "face": "(0001)", "cells_in_the_ending": 1, "outer_planes_before_relaxing": "Ta, C at 1.2 Å, Ta at 2.5 Å", "on_the_relaxed_bare_face": "each element's outermost atom lies at a depth of 0.0 Å for Ta, 1.2 Å for C and 4.6 Å for Ga", "bare_work_function_eV": 5.07}, "film": {"formula": "NiS", "space_group": "R3m", "lattice_lengths_A": [9.471, 9.471, 3.118], "face": "(11-20)", "cells_in_the_ending": 1, "outer_planes_before_relaxing": "NiS, Ni at 1.2 Å, S at 1.6 Å", "on_the_relaxed_bare_face": "each element's outermost atom lies at a depth of 0.0 Å for S and 0.7 Å for Ni", "note": "The lattice lengths are the unstrained crystal's, and the bare levels the strained film's.", "bare_work_function_eV": null}, "fit": "3 cells of NiS(11-20) on 6 of Ta₂GaC(0001), with [0001] along [11-20], in 49.8 Å² and 102 atoms; the film is strained by −0.7% and −1.9% in the plane and +1.2% along its normal", "values": {"work_of_separation_J_per_m2": 4.02, "shortest_distance_across_A": 2.42, "contact_potential_eV": null}, "standard_errors": {"work_of_separation_J_per_m2": 0.05, "contact_potential_eV": null, "shortest_distance_across_A": 0.02}, "definitions": {"work_of_separation_J_per_m2": "The energy to part the interface into two relaxed slabs, with the film still strained.", "shortest_distance_across_A": "The shortest distance between an atom of the substrate and one of the film.", "contact_potential_eV": "The film's work function less the substrate's, on the bare faces that join.", "standard_errors": "Rough allowances for tied endings, a field in a slab, charge in r²SCAN's bands or a semimetal's gap on the k-mesh. They aren't statistical, and leave out the method's own error."}, "search": ["the learned potential PET-MAD, with D3's dispersion, relaxed 96 placings of 6 pairs of endings, and has a work of separation of 4.13 J/m² for this one", "Ta₂GaC ends, before relaxing and in one cell of its face, in Ta, C at 1.2 Å, Ta at 2.5 Å", "NiS ends, before relaxing and in one cell of its face, in NiS, Ni at 1.2 Å, S at 1.6 Å"], "other_endings": null, "bonding": "shortest distance across 2.42 Å (S–Ta, the film's atom first); contacts within 1.17 times their covalent radii and 0.7 Å of both atoms' shortest: S–Ta 18.1 per nm² at 2.42–2.69 Å, Ni–Ta 20.1 per nm² at 2.48–3.12 Å", "structure": {"cell_A": [[3.097, 0.0, 0.0], [0.0, 16.09, 0.0], [0.0, 0.0, 40.32]], "symbols": "Ga Ta C Ta Ga Ta C Ta Ga Ta C Ta Ga Ta C Ta Ga Ta C Ta Ga Ta C Ta Ga Ta C Ta Ga Ta C Ta Ga Ta C Ta Ga Ta C Ta Ga Ta C Ta Ga Ta C Ta Ni S S Ni Ni S Ni S S Ni Ni S Ni S S Ni Ni S Ni S S Ni Ni S Ni S S Ni Ni S Ni S S Ni Ni S Ni S S Ni Ni S Ni S S Ni Ni S Ni S S Ni Ni S", "substrate_atoms": 48, "positions_from_the_learned_potential_A": [[0.0, 1.79, 7.04], [1.55, 0.9, 9.17], [0.0, 0.0, 10.41], [0.0, 1.79, 11.66], [1.55, 0.89, 13.82], [0.01, 1.82, 16.0], [0.02, 0.04, 17.18], [1.59, 0.78, 18.58], [1.55, 4.47, 7.04], [0.0, 3.58, 9.17], [1.55, 2.68, 10.41], [1.55, 4.47, 11.66], [0.0, 3.58, 13.82], [1.55, 4.45, 15.98], [1.56, 2.63, 17.26], [0.01, 3.55, 18.5], [0.0, 7.15, 7.04], [1.55, 6.26, 9.17], [0.0, 5.37, 10.41], [0.0, 7.16, 11.66], [1.55, 6.26, 13.82], [3.08, 7.16, 15.98], [0.0, 5.34, 17.24], [1.54, 6.27, 18.39], [1.55, 9.83, 7.04], [0.0, 8.94, 9.17], [1.55, 8.05, 10.41], [1.55, 9.84, 11.66], [3.1, 8.94, 13.82], [1.52, 9.85, 15.99], [1.51, 8.08, 17.19], [3.04, 8.95, 18.47], [0.0, 12.51, 7.04], [1.55, 11.63, 9.17], [0.0, 10.73, 10.41], [0.0, 12.52, 11.66], [1.55, 11.62, 13.82], [3.09, 12.47, 15.93], [3.08, 10.75, 17.26], [1.53, 11.66, 18.5], [1.55, 15.2, 7.04], [0.0, 14.31, 9.17], [1.55, 13.41, 10.41], [1.55, 15.2, 11.66], [0.0, 14.3, 13.82], [1.56, 15.24, 15.92], [1.55, 13.39, 17.09], [0.02, 14.27, 18.24], [0.13, 14.14, 32.62], [1.71, 15.46, 33.28], [1.62, 12.81, 31.68], [1.92, 0.35, 31.28], [0.01, 13.26, 30.01], [0.34, 15.43, 29.97], [1.98, 0.43, 28.75], [1.43, 12.77, 28.39], [2.46, 15.45, 26.83], [0.97, 13.84, 26.48], [0.96, 15.95, 25.22], [2.44, 12.75, 25.2], [0.93, 13.84, 23.95], [2.39, 15.45, 23.57], [1.41, 12.8, 22.0], [1.71, 0.48, 21.61], [2.98, 13.23, 20.49], [0.1, 15.55, 20.3], [2.2, 3.42, 32.62], [0.68, 4.73, 33.28], [0.59, 2.08, 31.68], [0.89, 5.71, 31.28], [2.08, 2.54, 30.01], [2.4, 4.7, 29.97], [0.95, 5.8, 28.75], [0.4, 2.04, 28.39], [1.43, 4.72, 26.83], [3.04, 3.11, 26.48], [3.06, 5.23, 25.24], [1.4, 2.01, 25.23], [3.01, 3.1, 23.98], [1.47, 4.72, 23.66], [0.09, 2.08, 22.04], [1.22, 5.92, 21.9], [1.63, 2.58, 20.54], [1.52, 4.65, 20.19], [1.16, 8.78, 32.62], [2.74, 10.09, 33.28], [2.65, 7.44, 31.68], [2.95, 11.07, 31.28], [1.05, 7.9, 30.01], [1.37, 10.06, 29.97], [3.01, 11.16, 28.75], [2.46, 7.4, 28.39], [0.4, 10.09, 26.83], [2.01, 8.47, 26.48], [2.04, 10.6, 25.21], [0.42, 7.38, 25.23], [2.06, 8.48, 23.96], [0.45, 10.09, 23.59], [2.73, 7.43, 22.04], [3.07, 11.19, 21.7], [1.24, 7.89, 20.5], [1.52, 10.03, 20.33]], "relaxed_positions_A": [[0.0, 1.79, 7.04], [1.55, 0.9, 9.17], [0.0, 0.0, 10.41], [0.0, 1.79, 11.66], [1.55, 0.89, 13.82], [0.01, 1.8, 16.01], [0.02, 0.03, 17.19], [1.59, 0.82, 18.55], [1.55, 4.47, 7.04], [0.0, 3.58, 9.17], [1.55, 2.68, 10.41], [1.55, 4.47, 11.66], [0.0, 3.58, 13.82], [1.55, 4.46, 15.99], [1.56, 2.64, 17.25], [0.01, 3.55, 18.48], [0.0, 7.15, 7.04], [1.55, 6.26, 9.17], [0.0, 5.37, 10.41], [0.0, 7.16, 11.66], [1.55, 6.26, 13.82], [3.08, 7.17, 15.98], [-0.0, 5.36, 17.23], [1.54, 6.27, 18.39], [1.55, 9.83, 7.04], [0.0, 8.94, 9.17], [1.55, 8.05, 10.41], [1.55, 9.84, 11.66], [3.1, 8.94, 13.82], [1.53, 9.86, 16.0], [1.52, 8.07, 17.18], [3.04, 8.93, 18.46], [0.0, 12.51, 7.04], [1.55, 11.63, 9.17], [0.0, 10.73, 10.41], [0.0, 12.52, 11.66], [1.55, 11.62, 13.82], [3.1, 12.49, 15.95], [3.08, 10.73, 17.26], [1.52, 11.67, 18.47], [1.55, 15.2, 7.04], [0.0, 14.31, 9.17], [1.55, 13.41, 10.41], [1.55, 15.2, 11.66], [0.0, 14.3, 13.82], [1.56, 15.23, 15.93], [1.56, 13.42, 17.12], [0.02, 14.28, 18.28], [0.16, 14.11, 32.65], [1.74, 15.43, 33.3], [1.65, 12.78, 31.7], [1.95, 0.32, 31.31], [0.04, 13.24, 30.03], [0.36, 15.4, 30.0], [2.01, 0.41, 28.78], [1.46, 12.74, 28.42], [2.49, 15.42, 26.86], [1.0, 13.81, 26.51], [0.99, 15.92, 25.24], [2.46, 12.72, 25.21], [0.96, 13.81, 23.96], [2.42, 15.42, 23.58], [1.39, 12.76, 21.99], [1.73, 0.47, 21.65], [2.95, 13.07, 20.45], [0.12, 15.63, 20.28], [2.22, 3.39, 32.65], [0.7, 4.7, 33.3], [0.62, 2.05, 31.7], [0.91, 5.68, 31.31], [2.11, 2.51, 30.03], [2.43, 4.67, 30.0], [0.97, 5.77, 28.78], [0.43, 2.01, 28.42], [1.46, 4.69, 26.86], [3.07, 3.08, 26.51], [3.08, 5.19, 25.27], [1.42, 1.98, 25.25], [3.03, 3.07, 24.01], [1.49, 4.7, 23.68], [0.11, 2.08, 22.06], [1.24, 5.9, 21.91], [1.64, 2.57, 20.56], [1.53, 4.64, 20.18], [1.19, 8.75, 32.65], [2.77, 10.06, 33.3], [2.68, 7.42, 31.7], [2.98, 11.05, 31.31], [1.07, 7.87, 30.03], [1.4, 10.03, 30.0], [3.04, 11.13, 28.78], [2.49, 7.38, 28.42], [0.43, 10.06, 26.86], [2.03, 8.45, 26.51], [2.07, 10.57, 25.24], [0.45, 7.34, 25.27], [2.11, 8.44, 24.01], [0.5, 10.05, 23.63], [2.74, 7.41, 22.06], [3.05, 11.15, 21.82], [1.24, 7.86, 20.53], [1.5, 10.0, 20.29]], "largest_force_eV_per_A": 0.074}, "notes_on_the_results": {"warnings": ["The comparison with measurements ranked the pairs of endings by their works of separation less the learned potential's costs of cutting their faces, and wasn't repeated with this ranking.", "Another pair of endings ties with the first in this ranking, so its values could have come first."], "why_null": "Values of bare_work_function_eV, contact_potential_eV and other_endings that aren't known to be sound are left out."}, "run_times": ["structure search with the learned potential PET-MAD and D3 (102 atoms): 315 s on 16 vCPUs (Intel Xeon).", "r²SCAN+rVV10 relaxation of a slab in our DFT code, 7 runs (48 to 102 atoms): 76 to 1,137 s each on 16 vCPUs (AMD EPYC, Intel Xeon).", "r²SCAN+rVV10 single point of a slab in our DFT code, 7 runs (48 to 102 atoms): 33 to 247 s each on 16 vCPUs (AMD EPYC, Intel Xeon).", "r²SCAN+rVV10 single points of two or three slabs that differ in their far faces, for the ranking, in our DFT code, 2 runs (18 to 24 atoms): 67 to 141 s each on 16 vCPUs (Intel Xeon)."]}